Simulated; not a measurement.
{"material": "amorphous SiO₂/largely crystalline HfO₂ with an oxide layer of 75% Ca and 25% Sr", "family": "dipole layers between amorphous silica and largely crystalline hafnia", "design": {"dopant": "Sr", "codopant": "Ca", "share": 75}, "added_cations_1e14_per_cm2": {"Ca": 5.44, "Sr": 1.81}, "method": "Learned potentials made this structure. NEP89 quenched the two films, and PET-MAD relaxed them, and then, with every mass set to 25 u, melted the middle of the stack at 5000 K, held it at 3200 K for 4.5 ps, cooled it to 1400 K in 9 ps and then to 100 K, and relaxed it. r²SCAN in our DFT code at 500 eV (PAW, Γ point, dipole correction) then relaxed it for up to 12 steps, towards 0.12 eV/Å. Atoms tagged 0 stayed where the potentials put them, and those tagged 2 moved as one body. The undoped stacks' and crystalline oxides' values were calculated beforehand in our DFT code, with the same PAW files. A threshold shift is the vacuum step of a blank, which is the same stack with a layer of HfO₂, less this stack's.", "check_against_measurements": {"summary": "This method missed its check against measured shifts twice. At first, against the stack with no layer, only three of La, Al, Y, Mg and Sc had the right sign, where four were asked. The blank was brought in after that, and Ti, Ta, Sr and three lanthanides were tried, the last with Y standing in for them in the melt. Differences between layers were then 0.32 V off (root mean square), where 0.25 was allowed and predicting no change gives 0.44. Against the blank, ten of the 11 shifts were too negative, and two of the three measured as positive weren't reproduced. The most negative shift was about twice the largest reported for it, and for the four new elements with negative measured shifts, differences were no better than predicting none. So the check supports a large change's direction, and not its size. Most measured doses are unknown, and two values are inferred from abstracts. The other elements, and the gap, thickness and energy, are unchecked.", "properties": {"threshold shift": {"bar": "missed, with differences between layers 0.32 V off, where 0.25 was allowed and predicting no change gives 0.44, and two of three measured positive shifts not reproduced", "least_change_taken_as_resolved": "0.75 V"}}}, "limits": "There is no silicon channel, gate metal or fixed charge, and the layer was put at the interface by hand. The potentials have no explicit long-range electrostatics. PET-MAD's energies favour large dipoles more than r²SCAN's do, so it probably exaggerates differences between layers. The slab's free faces can set its gap. The melt's height is fixed by an assumed volume for each oxide, which the added thickness mostly repeats.", "zero_of_the_shifts": "The blank only adds HfO₂ to HfO₂, which should shift nothing, yet its vacuum step lies 0.26 ± 0.05 V from that of the stack with no layer, for an unknown cause. So the zero of these shifts is unsure by about that much, and those from the blank were mostly more negative than the measured ones.", "cells": 128, "threshold_shift_V": {"mean": -0.994, "standard_error": 0.088}, "added_thickness_angstrom": {"mean": 2.141, "standard_error": 0.024}, "slab_gap_r2SCAN_plus_HSE06_opening_eV": {"mean": 4.729, "standard_error": 0.058}, "energy_per_cation_from_crystalline_oxide_eV": {"mean": -0.762, "standard_error": 0.03}, "single_cells_shifts_V": [-0.08, -2.43, -1.37, -2.74, -0.88, 0.96, 0.13, -1.87, -0.74, -0.71, -1.25, -0.84, -0.82, -0.86, -2.02, -1.0, -1.93, -1.04, -1.21, 0.18, -1.89, -2.65, 0.1, -0.31, -1.66, -0.19, -1.35, -2.85, -1.41, -1.09, -0.91, -2.12, -0.68, 0.21, -1.56, -3.56, -1.16, -0.43, -0.21, 0.02, -0.69, -0.3, -1.12, -1.63, -1.55, 0.5, -1.31, 0.03, -1.42, 0.21, -1.44, -0.87, -1.8, -2.68, -0.58, -0.71, -1.86, -0.71, -1.54, -0.48, -2.5, -0.48, 0.21, -1.65, -1.6, -0.48, 0.98, -0.77, -1.78, -2.12, -1.78, 1.05, -1.45, -0.44, -0.9, -2.31, -2.08, -0.76, -2.49, 0.78, -1.51, -1.18, -0.99, -0.62, -0.62, 0.85, -0.37, 0.88, -0.94, 0.19, -1.72, -0.3, 0.68, -0.95, -0.82, -1.74, -4.01, -3.22, -0.9, -1.44, 0.28, -1.06, -0.2, -1.71, -0.31, -0.06, -0.97, -1.64, -1.86, -1.21, -0.83, -1.34, -3.43, -0.55, -0.74, -0.2, -0.65, -1.1, -1.08, -0.22, -0.43, 0.22, 1.57, -2.6, -0.83, -0.38, -1.6, -0.85], "report": "Means over 128 cells, each ± its standard error. Learned potentials melted, quenched and relaxed them, and r²SCAN relaxed their middles further.\nThreshold shift from the blank: −0.99 ± 0.09 V. Single cells scatter by 1.00 V, with quartiles of −1.61, −0.91 and −0.38 V.\nThat is a dipole of −0.36 ± 0.03 D for each added cation, counted positive where the hafnia's side is positive.\nFrom the stack with no layer, the shift would be −0.73 ± 0.08 V. The check against measurements didn't settle which zero is better.\nFormal ionic charges on the same atoms, with no electronic screening, would give −1.06 ± 0.29 V from the blank.\nIn 4 of the cells, HSE06 at fixed atoms moves the shift by −0.05 ± 0.01 V. That isn't included.\nNo measured shift was compared for Ca.\nMeasured with Sr alone, in other stacks: the most negative of five caps of unknown dose (Kirsch et al., Applied Physics Letters, 2008), whose shifts were 0.25 to 0.6 V in size (Sivasubramani et al., VLSI Symposium 2007).\nCa: effective coordination number 4.8, with Ca–O bonds of 2.33 Å. Of its oxygens, 55% also bind Si and 55% Hf. Its depths have a standard deviation of 2.1 Å.\nSr: effective coordination number 5.1, with Sr–O bonds of 2.53 Å. Of its oxygens, 62% also bind Si and 48% Hf. Its depths have a standard deviation of 2.0 Å.\nAgainst the stack with no layer, Si–O–Si bridges change by −2.2 ± 0.2 a cell, and oxygens on just one Si by +4.6 ± 0.4. Against the blank, whose HfO₂ itself opens about two bridges, they change by −0.2 ± 0.2 and +0.5 ± 0.4.\nThickness added to the stack with no layer: +2.14 ± 0.02 Å. The melt was held 2.19 Å taller, by an assumed 30.1 Å³ for each added cation with its oxygen, so this thickness mostly repeats an input.\nGap of the whole slab: 4.73 ± 0.06 eV, against 5.09 in the blank. It is r²SCAN's mean of 3.73 eV, plus the 1.00 eV that HSE06 adds in 4 of the cells.\nIn r²SCAN the highest filled state lies 94% on O, with 23% in the two unmelted outer layers. In r²SCAN the lowest empty state lies 53% on O, 30% on Hf, 11% on Si, with 62% in the two unmelted outer layers. A state's shares are as our DFT code divides it among the atoms, and another division would give other shares.\nEnergy to take in a cation from CaO (space group 225, relaxed in r²SCAN in VASP) and SrO (space group 225, relaxed in r²SCAN in VASP): −0.76 ± 0.03 eV. It includes what the fast quench leaves in the glass.\nr²SCAN's root mean square force on the melted atoms was 0.25 eV/Å before it relaxed them. The largest force left in a cell has a median of 0.10 eV/Å, and is at most 1.93.", "run_times": ["melt and quench of 2 cells with the learned potential PET-MAD, 64 runs (160 atoms): 1,913 to 5,039 s each on 4 vCPUs (AMD EPYC, Intel Xeon).", "r²SCAN relaxation in our DFT code, 128 runs (160 atoms): 140 to 830 s each on 16 vCPUs (AMD EPYC, Intel Xeon).", "HSE06 single point in our DFT code, 4 runs (160 atoms): 437 to 638 s each on 16 vCPUs (AMD EPYC)."]}